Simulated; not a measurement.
{"title": "SiF₂ leaving (*Si)₂(*SiF)SiF, with its neighbour's F, on Si(100)-(2×1), with one F on each dimer atom (doped with P)", "sort": "elimination of a divalent product", "process": "chemical etching, by neutral molecules or atoms in a vacuum, with no ions, light or solvent", "equation": "(*Si)₂(*SiF)SiF → the surface without it + SiF₂(g)", "notation": "A star marks an atom that is bound to the rest of the solid, a dot a dangling bond, and (g) one molecule or atom in the gas.", "surface": "Si(100)-(2×1), with one F on each dimer atom. P took the place of one Si atom below the surface, two bonds from the reacting atom. The cell is neutral.", "series": [{"series": "A surface atom takes its neighbour's end group and leaves with two (the surface: Si(100)-(2×1), with one F on each dimer atom; the site: 1; the atom's end groups: F; the atom's bonds to the solid: 3; the group that moves: F)", "what_changes": "the dopant", "here": "P"}, {"series": "A surface atom takes its neighbour's end group and leaves with two (the surface: Si(100)-(2×1), with one X on each dimer atom; the site: 1; the atom's end groups: X; the atom's bonds to the solid: 3; the dopant: P; the group that moves: X)", "what_changes": "the halogen X", "here": "F"}], "method": {"slab": "The slab was cut from the bulk crystal, with 7 atomic layers and an H-capped back. The lowest 2 layers and their H are held. For this record DFT relaxed all but the 32 held atoms of the slab's 80 (Si₅₅PH₁₆F₈), in a periodic cell of 10.87 by 10.87 Å at 90° (1.18 nm²) that is 25 Å high. The cell's sides and the held atoms' places were set beforehand, with our DFT code, another plane-wave PAW code.", "dft": "Plane-wave PAW DFT in VASP 6.6.1, with a cutoff of 500 eV, a 2×2 mesh of k-points shifted from Γ by 0.5 and 0.5 of a step, Gaussian smearing of 0.01 eV and a dipole correction. Each gas is one molecule in a box, at the same cutoff. The PAW datasets are VASP's F_GW_new, H_GW, P_h and Si, whose projectors are applied in real space on slabs. Structures were converged on r²SCAN+rVV10's own forces, to 0.03 eV/Å unless a doubt says otherwise, by our optimiser, in which a learned potential only chooses the next point. Each energy is then a single point from a fresh start, with its total moment held at a whole number. Where a closed shell on a slab had orbitals that polarise easily, or a narrow gap, a start with opposed moments was tried too, and a triplet if that won, if the gap was narrow or, in r²SCAN+rVV10, if one atom had filled and empty levels close together. A molecule with a small gap was tried at other total moments. Other methods began from r²SCAN+rVV10's moments, and on a slab kept an open shell's total. The lowest state is given, and that search can miss a lower one. The values in HSE06-D3(BJ), rev-vdW-DF2 and RPBE are such single points on r²SCAN+rVV10's structures, and not those methods' own minima or saddles. RPBE has no dispersion term, so can put a state that dispersion binds, as it does a large adsorbed molecule, far too high. Short launches in RPBE start each run, seed its spins, and print the charges of r²SCAN+rVV10's orbitals, which they then hold still. Their energies and forces, of which VASP can warn, aren't used. HSE06's exact exchange is on VASP's coarser grid (PRECFOCK = Fast), which by an estimate puts about 1% of such cases off by 0.02 to 0.05 eV, or over 10% of a small value.", "search": "Paths were searched with the potential PET-MAD (PET-MAD-S 1.6, learned from r²SCAN without spin), with D3(BJ) added. From 3 choices of reacting atoms it relaxed 97 poses with the bonds half made, tried to climb from 7 of them to saddles, and drove the bonds from 10 other starts, and found 9 paths, repeats included. The choices were of these sorts: directly; with the two other neighbours drawn together; with the giver drawn towards the vacancy. 5 of the lowest paths were then tried in DFT. The record gives the lowest, preferring those without side reactions. Each saddle has a negative curvature in DFT, and was followed down on both sides. A lower path, or another reaction altogether, may exist. Beside those counts, a second search from 26 new starts, with another learned potential, offered DFT no further path. The lowest product was also sought by a second search, from new starts.", "zero_point_terms": "They are harmonic, from the vibrations of 14 atoms at and around the reacting bonds, with all the others held. DFT's are from central differences of 0.03 Å, which soften the turning of an X–H, so that a free H₂'s or HF's reads up to about 200i cm⁻¹. "}, "known_errors": ["Against seven measured activation energies of eliminations from silanes, halodisilanes and germanes in the gas, r²SCAN+rVV10 with zero-point terms was off by 0.18 eV on average (8%), and missed our mark on the changes between like reactions (0.28 eV off, or about 100% of their mean size). On those molecules ωB97M-V (7%) and CCSD(T) (5%) met our marks. Taking SiF₂, SiCl₂, GeCl₂ or GeBr₂ out of a whole dimer on a perfect (100) terrace needed about twice the energy that their measured desorption temperatures imply (2.1 eV or 93% more, for an assumed prefactor of 10¹⁴ per second), which missed our mark, so a real face probably loses them by another route. These checks, and any counts of repeated searches, are from calculations in our DFT code, another code. The quickest 26 of 28 steps that were searched afresh in both codes had the same sort of outcome, though in one a search found only a part of the path. Their r²SCAN+rVV10 barriers and other energies differed by a mean 0.018 eV (under 2%), and by at most 0.05 eV but for two reaction energies (0.13 and 0.28 eV), whose searches probably found different products. The other 2 weren't compared.", "In a random 44 steps with a whole barrier, a harder search from another seed moved that by a mean 0.04 eV (3%), and lowered no highest saddle by over 0.05 eV, but in two it found only a barrier 0.3 or 0.5 eV (5 or 48%) higher. Of eight with a partial or stray path, it lowered one by 1.05 eV (75% of those barriers' mean). Of 11 with no barrier, it gave a saddle in one. ", "Energies are electronic ones, extrapolated to no smearing, with no zero-point, thermal or entropy terms and no spin–orbit coupling. They hold for this slab and coverage, and the slab's size wasn't varied for this case.", "One dopant atom in so small a slab is very heavy doping (about 2% of its Si atoms), with no depletion layer. Where its carrier leaves the band for the reacting site, the k-mesh is coarse: in our DFT code a finer one lowered two such barriers on B-doped Si by 0.09 eV (6%). "], "doubts": ["This takes an atom from a perfect terrace, and leaves its neighbour stranded beside the vacancy. On a real face that neighbour can move away, and atoms at steps and defects can leave first, which weren't calculated.", "Some of these results are doubtful; see the notes after them."], "reacting_bonds": {"mechanism_searched": "The reacting Si atom takes F from a neighbour to which it's bonded, and parts from all three of its neighbours.", "site_and_mechanism": "with the two other neighbours drawn together", "bonds_to_form": ["Si49–F76"], "bonds_to_break": ["Si52–F76", "Si49–Si41", "Si49–Si48", "Si49–Si52"], "pairs_that_the_search_drew_together": ["Si41–Si48"]}, "outcome": "Three saddles were found on the path. The step's largest rise is from the surface before the step to the products apart.", "values": [{"quantity": "barrier", "definition": "The energy of saddle 3 less that of the surface before the step. It's the path's largest rise from a minimum to a later saddle.", "eV": {"r²SCAN+rVV10": 3.93, "HSE06-D3(BJ)": 4.05, "rev-vdW-DF2": 3.28, "RPBE": 3.31}, "agreement": "The slab's 3 methods with dispersion span 0.77 eV, or 20% of r²SCAN+rVV10's value.", "zero_point_term_to_add_eV": {"r²SCAN+rVV10": -0.12}}, {"quantity": "reverse barrier", "definition": "The energy of saddle 1 less that of intermediate 2. It's the largest such rise on the way back from the path's end.", "eV": {"r²SCAN+rVV10": 0.98, "HSE06-D3(BJ)": 0.93, "rev-vdW-DF2": 0.85, "RPBE": 0.85}, "agreement": "The slab's 3 methods with dispersion span 0.13 eV, or 13% of r²SCAN+rVV10's value.", "zero_point_term_to_add_eV": {"r²SCAN+rVV10": -0.02}}, {"quantity": "largest rise", "definition": "Each method's own largest rise from one state to a later one, between the reactants and the products, among the states that it calculated. In r²SCAN+rVV10 it's from the surface before the step to the products apart.", "eV": {"r²SCAN+rVV10": 4.32, "HSE06-D3(BJ)": 4.3, "rev-vdW-DF2": 3.62, "RPBE": 3.31}, "agreement": "The slab's 3 methods with dispersion span 0.70 eV, or 16% of r²SCAN+rVV10's value.", "zero_point_term_to_add_eV": {"r²SCAN+rVV10": -0.14}}, {"quantity": "reaction energy", "definition": "The energy of the products apart less that of the surface before the step. It's negative where the step releases energy. The surface after is the lowest of 3 relaxed forms.", "eV": {"r²SCAN+rVV10": 4.32, "HSE06-D3(BJ)": 4.3, "rev-vdW-DF2": 3.62, "RPBE": 3.11}, "agreement": "The slab's 3 methods with dispersion agree on the sign, and span 0.70 eV, or 16% of r²SCAN+rVV10's value. RPBE, without dispersion, has the same sign as r²SCAN+rVV10.", "zero_point_term_to_add_eV": {"r²SCAN+rVV10": -0.14}}, {"quantity": "reaction energy to the lowest product found", "definition": "The same equation's energy, to the lowest product of a separate search over sites and conformers, which a learned potential proposed and DFT relaxed. No path to that product was calculated. This case's series take this value. Its route or site: directly. In it Si41 is bonded to P37, Si50 and Si34; Si48 is bonded to Si36, Si33 and Si56; Si52 is bonded to Si44 and Si43.", "eV": {"r²SCAN+rVV10": 4.27, "HSE06-D3(BJ)": 4.24, "rev-vdW-DF2": 3.61, "RPBE": 3.09}, "agreement": "The slab's 3 methods with dispersion agree on the sign, and span 0.66 eV, or 15% of r²SCAN+rVV10's value. RPBE, without dispersion, has the same sign as r²SCAN+rVV10."}, {"quantity": "reaction energy before anything leaves", "definition": "The energy of the path's end less that of the surface before the step.", "eV": {"r²SCAN+rVV10": 3.83, "HSE06-D3(BJ)": 3.97, "rev-vdW-DF2": 3.18, "RPBE": 3.27}, "agreement": "The slab's 3 methods with dispersion agree on the sign, and span 0.79 eV, or 21% of r²SCAN+rVV10's value. RPBE, without dispersion, has the same sign as r²SCAN+rVV10.", "zero_point_term_to_add_eV": {"r²SCAN+rVV10": -0.12}}, {"quantity": "desorption energy of what leaves", "definition": "The energy of the products apart less that of the path's end. It includes the surface's relaxation afterwards, and no barrier to it was searched for.", "eV": {"r²SCAN+rVV10": 0.49, "HSE06-D3(BJ)": 0.33, "rev-vdW-DF2": 0.44, "RPBE": -0.15}, "agreement": "The slab's 3 methods with dispersion agree on the sign, and span 0.16 eV, or 33% of r²SCAN+rVV10's value. RPBE, without dispersion, has the opposite sign to r²SCAN+rVV10.", "zero_point_term_to_add_eV": {"r²SCAN+rVV10": -0.02}}], "notes": ["HSE06-D3(BJ)'s values, and any that build on them, are less sure for the surface before the step, saddle 1, saddle 3, the path's end and the surface after the step, where r²SCAN+rVV10's gap is under 0.3 eV, since exact exchange on so few k-points can open a false gap."], "states": {"about": "All of these are r²SCAN+rVV10's, unless a key names another method. An atom's number is its place in the cell, and a bonded neighbour is any atom within about 1.3 times the sum of the covalent radii, which at a saddle can be a mere contact. Energies count from the surface before the step, with any arriving gas far away. An imaginary wavenumber is from DFT's curvature along a direction that the optimiser's model gave, so its size is roughly a lower limit. An atom's moment is that within its Voronoi cell. A slab's gap and edges are those of the whole thin slab at its k-points, surface states and underside included, so they aren't the material's own. Those points omit Γ, so they can overstate even the slab's gap, and serve only to compare states. Where a molecule has no bound empty level, its LUMO is a state of its box. The dipole is the whole cell's, and is positive where its positive end is on top. Bader's charges are left out where their basins were doubtful, and on a slab with covalent bonds between like atoms, where their signs can mislead. Hirshfeld's are on another scale, and are usually several times smaller. ", "in_order": [{"state": "the surface before the step", "is": "a minimum", "energy_eV": 0.0, "lengths_Å": {"Si49–F76": 3.34, "Si52–F76": 1.6, "Si49–Si41": 2.36, "Si49–Si48": 2.33, "Si49–Si52": 2.4, "Si41–Si48": 3.86}, "bonded_neighbours_Å": {"Si41": "P37 2.31, Si50 2.36, Si49 2.36, Si34 2.36", "Si48": "Si49 2.33, Si56 2.35, Si36 2.35, Si33 2.36", "Si49": "F73 1.60, Si48 2.33, Si41 2.36, Si52 2.40", "Si52": "F76 1.60, Si43 2.33, Si44 2.36, Si49 2.40", "F76": "Si52 1.60"}, "hirshfeld_charges_e": {"Si41": 0.03, "Si48": -0.02, "Si49": 0.18, "Si52": 0.18, "F76": -0.18}, "moments_muB": {"cell": 1.0}, "gap_eV": {"r²SCAN+rVV10": 0.0, "HSE06-D3(BJ)": 0.0}, "dipole_e_Å": -1.02}, {"state": "the path's start", "is": "a minimum", "energy_eV": 0.0, "lengths_Å": {"Si49–F76": 3.35, "Si52–F76": 1.6, "Si49–Si41": 2.36, "Si49–Si48": 2.34, "Si49–Si52": 2.4, "Si41–Si48": 3.86}}, {"state": "saddle 1", "is": "a saddle", "energy_eV": 1.91, "lengths_Å": {"Si49–F76": 1.83, "Si52–F76": 2.02, "Si49–Si41": 2.35, "Si49–Si48": 2.34, "Si49–Si52": 2.36, "Si41–Si48": 3.85}, "angles_deg": {"Si52–F76–Si49": 75, "Si41–Si49–F76": 117, "Si48–Si49–F76": 125, "Si52–Si49–F76": 56}, "imaginary_wavenumber_per_cm": 262, "bonded_neighbours_Å": {"Si41": "P37 2.31, Si49 2.35, Si50 2.35, Si34 2.37", "Si48": "Si49 2.34, Si56 2.35, Si36 2.35, Si33 2.37", "Si49": "F73 1.61, F76 1.83, Si48 2.34, Si41 2.35, Si52 2.36", "Si52": "F76 2.02, Si43 2.28, Si44 2.29, Si49 2.36", "F76": "Si49 1.83, Si52 2.02"}, "hirshfeld_charges_e": {"Si41": 0.03, "Si48": -0.02, "Si49": 0.21, "Si52": 0.09, "F76": -0.15}, "moments_muB": {"cell": 1.0, "Si52": 0.2}, "gap_eV": {"r²SCAN+rVV10": 0.0, "HSE06-D3(BJ)": 0.02}, "dipole_e_Å": -1.0}, {"state": "intermediate 1", "is": "a minimum", "energy_eV": 0.95, "lengths_Å": {"Si49–F76": 1.6, "Si52–F76": 3.03, "Si49–Si41": 2.36, "Si49–Si48": 2.34, "Si49–Si52": 2.82, "Si41–Si48": 3.89}}, {"state": "saddle 2", "is": "a saddle", "energy_eV": 1.02, "lengths_Å": {"Si49–F76": 1.59, "Si52–F76": 3.13, "Si49–Si41": 2.36, "Si49–Si48": 2.34, "Si49–Si52": 3.44, "Si41–Si48": 3.9}, "angles_deg": {"Si52–F76–Si49": 87, "Si41–Si49–F76": 118, "Si48–Si49–F76": 120, "Si52–Si49–F76": 65}, "bonded_neighbours_Å": {"Si41": "P37 2.31, Si50 2.36, Si49 2.36, Si34 2.38", "Si48": "Si49 2.34, Si36 2.35, Si56 2.35, Si33 2.37", "Si49": "F76 1.59, F73 1.62, Si48 2.34, Si41 2.36", "Si52": "Si44 2.36, Si43 2.37", "F76": "Si49 1.59"}, "hirshfeld_charges_e": {"Si41": 0.04, "Si48": -0.02, "Si49": 0.32, "Si52": -0.03, "F76": -0.17}, "moments_muB": {"cell": 1.0, "Si52": 0.59}, "gap_eV": {"r²SCAN+rVV10": 0.81, "HSE06-D3(BJ)": 1.09}, "dipole_e_Å": -1.11}, {"state": "intermediate 2", "is": "a minimum", "energy_eV": 0.93, "lengths_Å": {"Si49–F76": 1.59, "Si52–F76": 3.33, "Si49–Si41": 2.36, "Si49–Si48": 2.33, "Si49–Si52": 4.21, "Si41–Si48": 3.92}, "bonded_neighbours_Å": {"Si41": "P37 2.30, Si49 2.36, Si50 2.36, Si34 2.37", "Si48": "Si49 2.33, Si36 2.35, Si56 2.36, Si33 2.36", "Si49": "F76 1.59, F73 1.60, Si48 2.33, Si41 2.36", "Si52": "Si44 2.34, Si43 2.36", "F76": "Si49 1.59"}, "hirshfeld_charges_e": {"Si41": 0.03, "Si48": -0.02, "Si49": 0.34, "Si52": -0.02, "F76": -0.17}, "moments_muB": {"cell": 1.0, "Si52": 0.58}, "gap_eV": {"r²SCAN+rVV10": 0.47, "HSE06-D3(BJ)": 0.73}, "dipole_e_Å": -1.07}, {"state": "saddle 3", "is": "a saddle", "energy_eV": 3.93, "lengths_Å": {"Si49–F76": 1.61, "Si52–F76": 4.17, "Si49–Si41": 3.89, "Si49–Si48": 4.08, "Si49–Si52": 5.66, "Si41–Si48": 3.17}, "angles_deg": {"Si52–F76–Si49": 154, "Si41–Si49–F76": 61, "Si48–Si49–F76": 74, "Si52–Si49–F76": 19}, "bonded_neighbours_Å": {"Si41": "P37 2.33, Si34 2.40, Si50 2.43", "Si48": "Si36 2.35, Si33 2.37, Si56 2.43", "Si49": "F76 1.61, F73 1.62", "Si52": "Si44 2.35, Si43 2.36", "F76": "Si49 1.61"}, "hirshfeld_charges_e": {"Si41": 0.05, "Si48": -0.02, "Si49": 0.42, "Si52": 0.04, "F76": -0.2}, "moments_muB": {"cell": 1.0, "Si52": 0.34, "Si48": 0.15}, "gap_eV": {"r²SCAN+rVV10": 0.09, "HSE06-D3(BJ)": 0.11}, "dipole_e_Å": -0.73}, {"state": "the path's end", "is": "a minimum", "energy_eV": 3.83, "lengths_Å": {"Si49–F76": 1.61, "Si52–F76": 5.01, "Si49–Si41": 4.03, "Si49–Si48": 5.24, "Si49–Si52": 6.45, "Si41–Si48": 3.15}, "bonded_neighbours_Å": {"Si41": "P37 2.34, Si34 2.40, Si50 2.43", "Si48": "Si36 2.35, Si33 2.37, Si56 2.43", "Si49": "F76 1.61, F73 1.63", "Si52": "Si44 2.34, Si43 2.35", "F76": "Si49 1.61"}, "hirshfeld_charges_e": {"Si41": 0.05, "Si48": 0.0, "Si49": 0.4, "Si52": 0.04, "F76": -0.21}, "moments_muB": {"cell": 1.0, "Si52": 0.35, "Si48": 0.16}, "gap_eV": {"r²SCAN+rVV10": 0.09, "HSE06-D3(BJ)": 0.11}, "dipole_e_Å": -0.77}, {"state": "the surface after the step", "is": "a minimum", "lengths_Å": {"Si41–Si48": 3.38}, "bonded_neighbours_Å": {"Si41": "P37 2.32, Si34 2.38, Si50 2.39", "Si48": "Si36 2.33, Si56 2.39, Si33 2.42", "Si52": "Si43 2.40, Si44 2.48"}, "hirshfeld_charges_e": {"Si41": 0.02, "Si48": -0.02, "Si52": 0.07}, "moments_muB": {"cell": 1.0, "Si41": 0.31, "Si48": 0.18}, "gap_eV": {"r²SCAN+rVV10": 0.18, "HSE06-D3(BJ)": 0.43}, "band_edges_from_the_vacuum_eV": {"r²SCAN+rVV10": {"highest_filled": -5.81, "lowest_empty": -5.63}, "HSE06-D3(BJ)": {"highest_filled": -5.98, "lowest_empty": -5.55}}, "dipole_e_Å": -0.93}, {"state": "the leaving gas", "is": "a molecule of SiF₂", "lengths_Å": {"Si49–F76": 1.6}, "bonded_neighbours_Å": {"Si49": "F76 1.60, F73 1.60", "F76": "Si49 1.60"}, "hirshfeld_charges_e": {"Si49": 0.41, "F76": -0.21}, "homo_lumo_gap_eV": {"r²SCAN+rVV10": 4.47, "HSE06-D3(BJ)": 5.39}}]}, "structures": {"about": "Positions in Å of the reacting groups and the atoms that hold them, with the vacuum along +z. The minima and saddles are r²SCAN+rVV10's. The slab is periodic in its plane, so two bonded atoms may be printed a cell apart.", "the path's start": "Si33 0.00 5.43 12.45; Si34 2.72 8.15 12.41; Si36 2.72 2.72 12.26; P37 5.44 5.44 12.16; Si41 4.16 6.71 13.61; Si43 4.02 1.40 13.71; Si44 6.71 4.16 13.61; Si48 1.40 4.02 13.71; Si49 3.23 4.93 14.84; Si50 5.95 7.64 14.84; Si52 4.93 3.23 14.84; Si56 0.50 2.21 14.91; F73 2.90 5.45 16.32; F76 5.45 2.91 16.32", "saddle 1": "Si33 -0.01 5.42 12.45; Si34 2.73 8.15 12.42; Si36 2.71 2.70 12.29; P37 5.46 5.46 12.17; Si41 4.17 6.71 13.62; Si43 4.00 1.32 13.73; Si44 6.74 4.15 13.63; Si48 1.41 4.02 13.74; Si49 3.15 5.04 14.93; Si50 5.95 7.65 14.85; Si52 4.73 3.37 14.42; Si56 0.50 2.21 14.92; F73 2.44 5.90 16.09; F76 4.21 4.22 16.17", "saddle 2": "Si33 0.00 5.42 12.45; Si34 2.74 8.16 12.41; Si36 2.77 2.72 12.32; P37 5.44 5.39 12.23; Si41 4.19 6.73 13.64; Si43 4.13 1.47 13.78; Si44 6.64 4.04 13.72; Si48 1.41 4.00 13.74; Si49 2.67 5.52 14.99; Si50 5.99 7.64 14.88; Si52 5.09 3.08 15.22; Si56 0.53 2.18 14.94; F73 1.61 6.70 15.27; F76 3.11 5.16 16.47", "saddle 3": "Si33 0.03 5.45 12.46; Si34 2.71 8.12 12.45; Si36 2.77 2.78 12.30; P37 5.39 5.40 12.21; Si41 3.93 6.45 13.68; Si43 4.11 1.49 13.73; Si44 6.64 4.07 13.66; Si48 1.64 4.26 13.73; Si49 2.30 6.29 17.21; Si50 5.79 7.50 14.84; Si52 5.82 2.40 15.08; Si56 0.65 2.37 14.89; F73 2.44 7.37 16.01; F76 3.63 5.43 16.93", "the path's end": "Si33 0.04 5.45 12.46; Si34 2.71 8.12 12.45; Si36 2.77 2.78 12.29; P37 5.38 5.39 12.22; Si41 3.91 6.45 13.70; Si43 4.11 1.49 13.73; Si44 6.64 4.06 13.66; Si48 1.65 4.26 13.73; Si49 3.05 7.67 17.45; Si50 5.80 7.49 14.82; Si52 5.83 2.37 15.07; Si56 0.65 2.37 14.89; F73 2.72 8.12 15.91; F76 3.23 6.10 17.17"}, "notes_on_the_results": {"doubts": ["At saddle 3 none of the step's own bonds is clearly forming or breaking: each is either well beyond a bond's length or little changed by the unstable mode, in which Si49 moves most. So it's either a very loose saddle or that of another motion on the way, such as a group's turning. Values that rest on it are this path's, and a better path may lie lower.", "In the surface before the step, the path's start and saddle 1 the slab has no gap over its k-points, as where a carrier spreads through it, so its total moment is only the one that was imposed. "]}, "run_times": ["r²SCAN+rVV10 relaxation in VASP, with the learned potential PET-MAD choosing the steps (80 atoms): 922 s on 16 vCPUs (AMD EPYC).", "r²SCAN+rVV10 single point in VASP, after a rough start in RPBE, 13 runs (77 to 80 atoms): 358 to 1,262 s each on 32 vCPUs (AMD EPYC, Intel Xeon).", "search for the step's paths with the learned potential PET-MAD and D3(BJ) (80 atoms): 2,568 s on 16 vCPUs (AMD EPYC).", "starts for a second search with the learned potential PET-MAD and D3(BJ) (80 atoms): 243 s on 8 vCPUs (AMD EPYC).", "searches for saddles and their ends with a learned potential, and not DFT (80 atoms): 99 s on one shared H100.", "r²SCAN+rVV10 relaxation in VASP, with the learned potential PET-MAD choosing the steps, 5 runs (77 to 80 atoms): 545 to 1,658 s each on 32 vCPUs (AMD EPYC, Intel Xeon).", "r²SCAN+rVV10 search for saddles and their ends in VASP, with the learned potential PET-MAD choosing the steps (80 atoms): 28,019 s on 32 vCPUs (Intel Xeon).", "search for the lowest product with the learned potential PET-MAD and D3(BJ) (80 atoms): 112 s on 16 vCPUs (Intel Xeon).", "first guesses at the step's saddles with the learned potential PET-MAD and D3(BJ) (80 atoms): 170 s on 16 vCPUs (Intel Xeon).", "relaxations with a learned potential, and not DFT (77 atoms): 9 s on one shared H100.", "checks of the proposed structures with the learned potential PET-MAD and D3(BJ) (80 atoms): 33 s on 8 vCPUs (AMD EPYC).", "r²SCAN+rVV10 relaxation of a molecule in VASP, with the learned potential PET-MAD choosing the steps (3 atoms): 123 s on 8 vCPUs (AMD EPYC).", "r²SCAN+rVV10 single point of a molecule in VASP, after a rough start in RPBE (3 atoms): 100 s on 8 vCPUs (AMD EPYC).", "rev-vdW-DF2 single point in VASP, after a rough start in RPBE, 8 runs (77 to 80 atoms): 211 to 309 s each on 32 vCPUs (AMD EPYC, Intel Xeon).", "RPBE single point in VASP, after a rough start in RPBE, 8 runs (77 to 80 atoms): 154 to 302 s each on 32 vCPUs (AMD EPYC, Intel Xeon).", "HSE06-D3(BJ) single point in VASP, after a rough start in RPBE, 8 runs (77 to 80 atoms): 997 to 2,744 s each on 32 vCPUs (AMD EPYC, Intel Xeon).", "rev-vdW-DF2 single point of a molecule in VASP, after a rough start in RPBE (3 atoms): 24 s on 8 vCPUs (Intel Xeon).", "RPBE single point of a molecule in VASP, after a rough start in RPBE (3 atoms): 14 s on 8 vCPUs (Intel Xeon).", "HSE06-D3(BJ) single point of a molecule in VASP, after a rough start in RPBE (3 atoms): 16 s on 8 vCPUs (Intel Xeon).", "r²SCAN+rVV10 force constants by finite differences in VASP, 7 runs (77 to 80 atoms): 5,984 to 21,751 s each on 32 vCPUs (AMD EPYC, Intel Xeon).", "r²SCAN+rVV10 force constants by finite differences in VASP (3 atoms): 397 s on 8 vCPUs (Intel Xeon)."]}